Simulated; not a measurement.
{"formula": "CaAlAsO", "space_group": "P6_3mc", "property": "lattice thermal conductivity", "of": {"temperature_K": 600}, "method": {"name": "the phonons' Boltzmann equation with three-phonon, four-phonon and isotope scattering, and wave-like tunnelling between branches, on forces from r²SCAN", "program": "The DFT code, phono3py 4.13 and FourPhonon 1.3, with our own scripts for the force constants", "known_error": "In our test of r²SCAN near 300 K on 44 crystals that are bonded in three dimensions, it lay typically 13% above single crystals' measured values and 50% above polycrystals', and one in ten was off by a factor of 2."}, "notes": ["The crystal is taken as perfectly ordered, and any mixing of its elements on one kind of site, as in a solid solution, would usually lower the conductivity, and greatly if their masses differ widely.", "The conductivity is a mean over directions, for the perfect lattice as it is at 0 K, whether or not that survives to this temperature.", "The force constants were fitted to the forces in 108 randomly displaced supercells, with Born charges found by perturbation theory with r²SCAN.", "The strongest bonds set the cubic forces' share, which says little of a loosely held atom.", "The carriers' medians are weighted by the heat that each mode carries, and that of the free path needn't be the product of the other two. These medians follow whichever modes still carry the heat, so more scattering can raise them.", "Branches are counted from the lowest at each wavevector.", "The phonons' mesh has 1,445 wavevectors, and a listed mode's share of the heat is that of all its equivalent wavevectors together. The modes nearest Γ also stand for the longer waves that the mesh misses, so their shares, and those of the lowest frequencies, depend on the mesh.", "Tunnelling between branches is in the conductivity, and is left out of the shares of the heat and of the medians.", "Wavevectors q are in the reciprocal axes of the conventional cell.", "The remaining notes are on the crystal's structure and ground state.", "The gap in r²SCAN is typically 20 to 30% too narrow, by our tests."], "structure": {"cell": {"a": 3.898, "c": 11.277}, "sites": [["Ca", "2b", "1/3", "2/3", 0], ["Al", "2a", 0, 0, 0.2195], ["As", "2b", "1/3", "2/3", 0.3025], ["O", "2a", 0, 0, 0.0642]], "relaxed_in": "r²SCAN", "starting_structure": "a calculated one from the Alexandria database"}, "values": {"conductivity_W_per_m_K": 4.4, "conductivity_by_axis_W_per_m_K": {"a": 5.0, "b": 5.0, "c": 3.1}, "isotopically_pure_conductivity_W_per_m_K": 4.4, "conductivity_in_100_nm_grains_W_per_m_K": 3.4, "conductivity_by_axis_within_one_100_nm_grain_W_per_m_K": {"a": 3.9, "b": 3.9, "c": 2.3}, "frequency_below_which_heat_is_carried_in_100_nm_grains_cm-1": {"50%": 94, "90%": 186}, "percent_of_heat_by_the_lowest_three_branches_in_100_nm_grains": 56, "lattice_thermal_diffusivity_mm2_per_s": 2.1, "isochoric_heat_capacity_MJ_per_m3_K": 2.13, "heat_carriers": {"median_free_path_nm": 15, "median_speed_km_per_s": 3.0, "median_lifetime_ps": 4.6, "percent_of_heat_capacity_that_carries_half_the_heat": 2.0}, "frequency_below_which_heat_is_carried_cm-1": {"50%": 80, "90%": 169}, "percent_of_heat_by_frequency_cm-1": {"0 to 25": 6, "25 to 50": 23, "50 to 75": 20, "75 to 100": 15, "100 to 125": 15, "125 to 150": 9, "150 to 175": 3, "175 to 200": 4, "200 to 225": 2, "over 225": 4}, "percent_of_heat_by_branch": {"1": 18, "2": 21, "3": 24, "4": 11, "5": 8, "6": 4, "7 to 24": 13}, "modes_that_carry_the_most_heat": [{"branch": 3, "at": "q = (1/17, 0, 0)", "equivalent_wavevectors": 6, "frequency_cm-1": 37, "speed_km_per_s": 6.3, "lifetime_ps": 29, "percent_of_heat": 5.6}, {"branch": 1, "at": "q = (1/17, 0, 1/5)", "equivalent_wavevectors": 12, "frequency_cm-1": 28, "speed_km_per_s": 3.4, "lifetime_ps": 41, "percent_of_heat": 4.2}, {"branch": 2, "at": "q = (1/17, 0, 0)", "equivalent_wavevectors": 6, "frequency_cm-1": 21, "speed_km_per_s": 3.5, "lifetime_ps": 64, "percent_of_heat": 3.8}, {"branch": 3, "at": "q = (1/17, 0, 1/5)", "equivalent_wavevectors": 12, "frequency_cm-1": 50, "speed_km_per_s": 6.0, "lifetime_ps": 9.6, "percent_of_heat": 3.0}, {"branch": 3, "at": "q = (0, 0, 1/5)", "equivalent_wavevectors": 2, "frequency_cm-1": 34, "speed_km_per_s": 5.6, "lifetime_ps": 31, "percent_of_heat": 1.8}, {"branch": 3, "at": "q = (1/17, 1/17, 0)", "equivalent_wavevectors": 6, "frequency_cm-1": 63, "speed_km_per_s": 5.9, "lifetime_ps": 13, "percent_of_heat": 1.7}, {"branch": 3, "at": "q = (1/17, 1/17, 1/5)", "equivalent_wavevectors": 12, "frequency_cm-1": 72, "speed_km_per_s": 5.7, "lifetime_ps": 6.7, "percent_of_heat": 1.5}, {"branch": 2, "at": "q = (1/17, 0, 1/5)", "equivalent_wavevectors": 12, "frequency_cm-1": 29, "speed_km_per_s": 3.5, "lifetime_ps": 14, "percent_of_heat": 1.4}], "heat_capacity_weighted_anharmonic_linewidth_percent_of_frequency": 3.1, "cubic_forces_at_classical_thermal_displacements_percent_of_harmonic": 25, "four_phonon_percent_of_heat_carrying_phonons_scattering": 14, "tunnelling_percent_of_conductivity": 4}, "ground_state": {"method": "r²SCAN", "program": "dft", "energy_above_hull_meV_per_atom": 44, "magnetic_order": "none"}, "notes_on_the_results": {"notes": ["The conductivity would be 17% higher without four-phonon scattering, and 2% lower in the relaxation-time approximation.", "Our own correction for the longest sound waves, which phono3py's mesh samples poorly, gives 9% of the conductivity.", "The grains' walls are taken to scatter every phonon. The conductivity in grains includes 0.17 W/(m K) of tunnelling, which was calculated again with the walls' scattering added to the modes' widths. The values by axis within one grain include tunnelling.", "Tunnelling isn't calculated again for the mean values without four-phonon scattering and with one isotope of each element, but is held at 0.17 W/(m K).", "By the fitted force constants, the lowest optical mode at Γ is 77 cm⁻¹, moving the atoms mostly perpendicular to c, with 58% of its kinetic energy on As, 20% on Al and 14% on Ca; and the lowest mode of the waves that double the cell, at A, is 50 cm⁻¹, moving the atoms mostly perpendicular to c, with 50% of its kinetic energy on As, 23% on Ca and 18% on Al. A mode can be low because its atoms are heavy, so these shares needn't show which atom is held most loosely.", "A separate calculation of its harmonic spectrum, by frozen waves, found no imaginary mode at its own wavevectors."]}, "run_times": {"this_property": ["Drawing of randomly displaced supercells: 1 s on 4 vCPUs (AMD EPYC).", "r²SCAN single point, 110 runs: from 7 s (24 atoms, 2×2×2 k-mesh) to 26 s (40 atoms, 2×2×2 k-mesh) on 4 vCPUs (AMD EPYC), summing to 29 min.", "r²SCAN single point, 2 runs (40 atoms, 10 k-points): 12 to 14 s each on 16 vCPUs (AMD EPYC).", "r²SCAN DFPT permittivity and Born charges with their ground state (8 atoms, 147 k-points, 484-point k-mesh for the density and further k-points of its own for the field's response): 70 s on 4 vCPUs (AMD EPYC).", "phono3py and FourPhonon, phonon Boltzmann transport with three-phonon scattering and randomly sampled four-phonon processes, after a fit of force constants to given forces (8 atoms, 1,445 three-phonon q-points): 2.2 min on 16 vCPUs (Intel Xeon).", "Together these used 2.7 vCPU-hours."]}}